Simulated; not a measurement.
{"formula": "CsCdAuS2", "space_group": "Cmme", "property": "an insulator's quasiparticle gap, with spin–orbit coupling", "method": {"name": "G₀W₀ with spin–orbit coupling, starting from the crystal as relaxed in r²SCAN+rVV10", "program": "dft", "run_in": "G₀W₀ with spin–orbit coupling", "as_run": ["G₀W₀ from r²SCAN, by the DFT code, on the structure that r²SCAN+rVV10 relaxed in the DFT code, with the screening's full dependence on frequency and without phonons. Each band edge is then moved as spin–orbit coupling moves it in r²SCAN."], "by_quantity": ["band gap, least direct gap: G₀W₀ from r²SCAN, plus r²SCAN's shift by spin–orbit coupling"], "in_general": "One step of many-body perturbation theory corrects the band edges, usually r²SCAN's. With elements beyond Ni, each then moves as spin–orbit coupling moves it in r²SCAN. Excitons and phonons are left out. On 23 heavy-atom crystals it missed measured gaps by 0.2 eV on average and 0.9 at worst, mostly too wide. Beyond those, CsF's was 0.8 too narrow. Copper's filled d levels make gaps about 1 eV too narrow, probably partly because our basis is incomplete. The DFT code calculates the quasiparticle levels, and r²SCAN's with and without the coupling. Our own scripts extrapolate the first in plane waves and k-points, interpolate them onto the crystal's denser bands, and add the coupling's effect.", "caveats": ["No parameter was fitted to measurement, but r²SCAN is G₀W₀'s usual start here because it came nearest to measured gaps in tests, which may have included this crystal."]}, "notes": ["G₀W₀ from r²SCAN, by the DFT code, on the structure that r²SCAN+rVV10 relaxed in the DFT code, with the screening's full dependence on frequency and without phonons. Each band edge is then moved as spin–orbit coupling moves it in r²SCAN."], "caution": "Some of these results are doubtful; see the notes after them.", "values": {"band_gap_by_G₀W₀_plus_r²SCAN's_shift_by_spin–orbit_coupling_in_eV": 3.53, "least_direct_gap_by_G₀W₀_plus_r²SCAN's_shift_by_spin–orbit_coupling_in_eV": 3.67, "excess_of_the_least_direct_gap_over_the_band_gap_by_G₀W₀_plus_r²SCAN's_shift_by_spin–orbit_coupling_in_eV": 0.14}, "structure": {"cell": {"a": 6.532, "b": 13.949, "c": 6.056}, "sites": [["Cs", "4g", 0, 0.25, 0.2713], ["Cd", "4a", 0.25, 0, 0], ["Au", "4d", 0, 0, 0.5], ["S", "8m", 0, 0.1103, 0.7869]], "relaxed_in": "r²SCAN+rVV10", "starting_structure": "a measured one from the Crystallography Open Database"}, "notes_on_the_results": {"notes": ["Band gap in G₀W₀, with spin–orbit coupling: 3.53 eV, indirect, from the zone-boundary point k = (0, 0, 0.5) to a point near k = (0, 0, 0.11). The least direct gap is 3.67 eV, at the zone-boundary point k = (0, 1, 0). Here k is in the reciprocal axes of the conventional cell. Without the coupling the band gap is 3.65 eV. The steps and the error that follow are of that gap.", "In r²SCAN without rVV10, G₀W₀'s two edge states lie 2.62 eV apart. With bare exact exchange in place of r²SCAN's exchange and correlation they would lie 9.0 eV apart, so screening takes back 5.3 eV. The quasiparticles' weights Z are 0.78 at the top and 0.82 at the bottom.", "Convergence: 27 k-points, with the screening and the empty bands cut off at 100 eV, give an unconverged 3.29 eV. Extrapolating the mesh, from 15 and 27 points, changes that by +0.01 eV. Extrapolating the basis, by runs with harder PAW files and cutoffs of up to 260 eV on a coarser mesh, and by a remainder that is fitted to higher cutoffs in small cells, changes it by +0.35 eV. An edge lies between the mesh's points, where the correction is interpolated. The numerical error is about ±0.08 eV, mostly from the basis."], "on_the_method": {"caveats": ["An edge lies between the mesh's points, where the correction is interpolated. The numerical error is about ±0.08 eV, mostly from the basis."], "uncertainty_of_the_calculation": {"band gap": "0.08 eV"}}}, "run_times": {"this_calculation": ["G₀W₀@r²SCAN quasiparticle energies with their ground state, 3 runs (10 atoms): from 27 s (6 k-points, 686 bands, 100 eV screening cutoff) to 72 s (6 k-points, 734 bands, 105 eV screening cutoff) on 4 vCPUs (Intel Xeon), summing to 2.4 min.", "G₀W₀@r²SCAN quasiparticle energies with their ground state, 2 runs (10 atoms): 11 s (3×3×3 k-mesh, 686 bands, 100 eV screening cutoff) and 26 s (6 k-points, 1,388 bands, 165 eV screening cutoff) on 16 vCPUs (AMD EPYC).", "G₀W₀@r²SCAN quasiparticle energies with their ground state (10 atoms, 6 k-points, 2,686 bands, 260 eV screening cutoff): 43 s on 60 vCPUs (AMD EPYC).", "r²SCAN+rVV10 single point with band energies, 2 runs (10 atoms, 36 k-points): 7 s (bands at 2 k-points) and 13 s (bands at 10 k-points) on 4 vCPUs (Intel Xeon).", "r²SCAN single point, 2 runs (10 atoms): 12 s (36 k-points) and 30 s (144 k-points) on 4 vCPUs (Intel Xeon).", "r²SCAN single point with band energies, 4 runs (10 atoms, 36 k-points): from 7 s (bands at 1 k-point) to 35 s (bands at 64 k-points) on 4 vCPUs (Intel Xeon), summing to 73 s.", "r²SCAN+SOC single point with band energies (10 atoms, 36 k-points, with a search for the band edges over many further k-points): 11 s on 16 vCPUs (AMD EPYC).", "Together these used 74 vCPU-minutes."]}}